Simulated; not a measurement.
{"formula": "Zr3Ti", "space_group": "Pmmn", "property": "plasma frequency and Fermi velocity", "method": {"name": "r²SCAN", "program": "The DFT code and BoltzTraP2 26.3.1", "known_error": "In our tests on 28 metals, its plasma frequencies missed the measured ones by 13% in the median and were mostly too high, most of all in the magnets Fe and FeSn, at 1.7 and 2.6 times the measured."}, "notes": ["BoltzTraP2 interpolated the bands from 1350 irreducible k-points. The sums over the Fermi surface are at 300 K, without spin–orbit coupling. The plasma frequency is Drude's, unscreened. All electrons are taken to have one mean free path λ, which isn't calculated. Correlations that make electrons heavier are left out."], "values": {"plasma_frequency_eV": 3.28, "rms_fermi_velocity_1e5_m_per_s": 3.3, "resistivity_times_mean_free_path_1e-16_ohm_m2": 16.5, "lowest_plasma_frequency_eV": 3.16, "highest_plasma_frequency_eV": 3.46, "resistivity_times_mean_free_path_along_best_axis_1e-16_ohm_m2": 14.0, "resistivity_times_mean_free_path_along_worst_axis_1e-16_ohm_m2": 18.6}, "structure": {"origin_choice": 2, "cell": {"a": 5.022, "b": 6.343, "c": 5.507}, "sites": [["Zr", "2a", 0.25, 0.25, 0.1508], ["Zr", "4e", 0.25, 0.0024, 0.6701], ["Ti", "2b", 0.25, 0.75, 0.1739]], "relaxed_in": "r²SCAN", "starting_structure": "a calculated one from the Open Quantum Materials Database"}, "ground_state": {"method": "r²SCAN", "program": "dft", "energy_above_hull_meV_per_atom": 44, "magnetic_order": "none"}, "notes_on_the_results": {"notes": ["The plasma frequency is 3.46 eV along a, 3.20 along c and 3.16 along b, with a root mean square of 3.28. On their own k-mesh, these sums have 0.83 states per eV and atom at the Fermi level.", "The resistivity times λ is 14.0 × 10⁻¹⁶ Ω m² along a, 17.6 along b and 18.6 along c, with a harmonic mean of 16.5."]}, "run_times": {"this_property": ["r²SCAN single point with band energies (8 atoms, 252 k-points, bands at 84 k-points): 19 s on 4 vCPUs (AMD EPYC).", "r²SCAN single point with band energies, 6 runs (8 atoms, 252 k-points): from 11 s (bands at 210 k-points) to 31 s (bands at 1,350 k-points) on 16 vCPUs, summing to 94 s.", "BoltzTraP2, band interpolation and Boltzmann transport, 4 runs (8 atoms): from 3 s (11 bands, 210 irreducible k-points) to 11 s (12 bands, 1,350 irreducible k-points) on 4 vCPUs (Intel Xeon), summing to 22 s.", "Together these used 28 vCPU-minutes."]}}